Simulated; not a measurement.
{"formula": "K2MgH4", "space_group": "I4/mmm", "property": "doping limits", "method": {"name": "r²SCAN supercells of the charged native defects, at one k-point, corrected for their size, and set against HSE06's band edges", "program": "VASP 6.6.1, with our DFT code for the band edges and the permittivity, and pydefect 0.10.1 for the correction", "known_error": "Where two crystals' limits differed by 0.75 eV or more, the one with the lower value had reached the higher measured carrier density in 26 of 26 p-type pairs, mostly against three oxides, and 36 of 47 n-type ones, and in wide gaps the limits can be too hopeful by 0.7 eV or more."}, "notes": ["The limits are from vacancies of K, Mg and H; interstitial K, Mg and H; the antisites K on H, Mg on H, Mg on K, H on Mg and K on Mg. Net charges are in brackets, with any spin. With its electrons paired, each is taken at its usual charges, or, if it has none, at growing charges of both signs, up to one that is too great for it, and beyond 4 only as far as its ions' full charges lead. Unpaired electrons are tried where one of those states has a level for them. A listed state needn't be the defect's stable one anywhere in the gap, and at a high charge may include carriers that the host traps beside it. The supercell has 63 atoms, and its images lie 10.9 Å apart. There, at one mean-value k-point, away from Γ, VASP relaxed 47 defect structures with PBEsol, and then, with r²SCAN, each defect's best at each charge that it held. A relaxation stops, often at its first step in the second functional, once it is predicted to gain under 4 meV more in the first or 8 meV in the second, and that gain is counted. One that runs out of steps may have up to 50 meV left. The size correction (after Kumagai and Oba) uses a static permittivity of 6.4 to 7.6 by axis.", "A limit is the Fermi level at which the first of these native defects costs nothing, and says nothing of whether a dopant dissolves or is shallow.", "The remaining notes are on the crystal's structure and ground state.", "The gap in r²SCAN is typically 20 to 30% too narrow, by our tests."], "structure": {"cell": {"a": 4.009, "c": 13.529}, "sites": [["K", "4e", 0, 0, 0.3558], ["Mg", "2a", 0, 0, 0], ["H", "4c", 0, 0.5, 0], ["H", "4e", 0, 0, 0.1479]], "relaxed_in": "r²SCAN", "starting_structure": "a measured one, of the deuterated compound, from the Crystallography Open Database"}, "values": {"host_band_gap_eV": 4.51, "p_type_limit_above_valence_band_eV": 1.99, "n_type_limit_below_conduction_band_eV": 0.32, "growth_for_these_limits": "the one that needs the least gas"}, "ground_state": {"method": "r²SCAN", "program": "our DFT code", "energy_above_hull_meV_per_atom": 0, "magnetic_order": "none"}, "notes_on_the_results": {"notes": ["Aligned by the mean electrostatic potential, HSE06's valence-band top lies 0.38 eV below r²SCAN's, and its conduction-band bottom 0.13 eV above r²SCAN's, whose gap is 4.00 eV with the supercell's settings. The chemical potentials are bounded by the crystal's competing phases, calculated in our DFT code with r²SCAN at 0 K, and by H₂ at 1000 K and 1 bar, with free energies from CODATA and the NIST-JANAF tables. Any lower form of its own formula is ignored.", "p-type limit: 1.99 eV, counted from the valence-band top into the gap. With the Fermi level there, the H vacancy (+) costs nothing. This is with chemical potentials, counted from the elements at 0 K, of 0.00 eV for K, 0.00 eV for Mg and −0.62 eV for H, in equilibrium with elemental K and elemental Mg. By these energies the crystal can't form from H₂ at 1000 K and 1 bar (−0.71 eV for H), so the growth that needs the least of that gas is taken, whether or not it is the best. For p-type doping it is usually the worst.", "In that growth, with the Fermi level at the valence-band top, the formation energies, in the order in which the donors would pin it, are −1.99 eV for the H vacancy (+), −2.41 eV for interstitial Mg (2+), −1.15 eV for Mg on K (+), −2.05 eV for K on H (2+), −3.04 eV for Mg on H (3+), −1.63 eV for Mg on H (2+, spin 1/2), −0.69 eV for interstitial K (+), −0.67 eV for interstitial H (+), −0.01 eV for K on H (+, spin 1/2) and 0.47 eV for Mg on H (+). Around the H vacancy (+), its nearest Mg (at first 2.00 Å away) moves about 0.3 Å outwards.", "n-type limit: 0.32 eV, counted from the conduction-band bottom into the gap. With the Fermi level there, the K vacancy (−) costs nothing. This is in the same growth.", "In that growth, with the Fermi level at the conduction-band bottom, the formation energies, in the order in which the acceptors would pin it, are −0.32 eV for the K vacancy (−), −0.48 eV for the Mg vacancy (2−), 0.19 eV for K on Mg (−), 0.31 eV for interstitial H (−), 0.31 eV for the H vacancy (−), 1.41 eV for H on Mg (−), 5.29 eV for Mg on H (3−), 4.02 eV for Mg on H (2−, spin 1/2), 3.10 eV for the Mg vacancy (−, spin 1/2), 3.43 eV for Mg on H (−) and 3.67 eV for K on H (−, spin 1/2). Where a defect costs more at a greater charge, by these energies it never takes that charge with the Fermi level in the gap. Around the K vacancy (−), its 9 nearest H (at first 2.80 to 2.83 Å away) move about 0.1 Å outwards.", "HSE06 often falls short in a gap this wide. DD-RSH-CAM, a hybrid whose exact exchange follows the crystal's screening in r²SCAN, puts the band edges 6.1 eV apart, by our DFT code and without spin–orbit coupling. With its edges in place of HSE06's, the same defects would give a p-type limit of 2.97 eV and an n-type limit of 0.94 eV. In our tests on four oxides and nitrides, published n-type limits lay within about 0.2 eV of DD-RSH-CAM's, and three p-type ones between the two hybrids'.", "K on H (4+) and K on H (3+) are left out, since each doesn't hold that charge here, and takes electrons from the valence band or from distant atoms. K on H (2−) is left out, since it doesn't hold that charge here, and gives electrons to the conduction band or to distant atoms. Whether a defect holds a charge was tested only in PBEsol or r²SCAN, so a state that is left out might be held with the Fermi level between r²SCAN's band edge and HSE06's. A hole or an electron in a wide orbital that is made of a band's own states is taken to move with that band's edge from r²SCAN to HSE06. The formation energies above include that change, which is 0.38 eV for the Mg vacancy (−, spin 1/2), 0.13 eV for K on H (−, spin 1/2) and 0.26 eV for Mg on H (3−)."]}, "run_times": {"this_property": ["Our DFT code, r²SCAN single point (7 atoms, 100 k-points): 4 s on 4 vCPUs (AMD EPYC).", "Our DFT code, HSE06 single point with band energies (7 atoms, 75 k-points, bands at 5 k-points): 17 s on 16 vCPUs (AMD EPYC).", "Our DFT code, r²SCAN single point with band energies (7 atoms, 147 k-points, bands at 4 k-points): 4 s on 4 vCPUs (AMD EPYC).", "Our DFT code, r²SCAN DFPT Γ-point phonons, permittivity and Born charges with their ground state (7 atoms, 100 k-points, further k-points of its own for the field's response): 17 s on 4 vCPUs (AMD EPYC).", "pydefect, finite-size charge corrections, 68 runs: 1 to 4 s each on 4 vCPUs, summing to 2.7 min.", "Our DFT code, r²SCAN DFPT permittivity and Born charges with their ground state (7 atoms, 100 k-points, further k-points of its own for the field's response): 11 s on 4 vCPUs (AMD EPYC).", "Our DFT code, RPA@r²SCAN dielectric matrix at one q-point with its ground state (7 atoms, 9 k-points, 976 empty bands, 150 eV screening cutoff): 8 s on 16 vCPUs (AMD EPYC).", "Our DFT code, DD-RSH-CAM single point (7 atoms, 75 k-points): 13 s on 16 vCPUs (Intel Xeon).", "Our DFT code, DD-RSH-CAM's screened stand-in single point with band energies (7 atoms, 75 k-points, bands at 5 k-points): 23 s on 16 vCPUs (AMD EPYC).", "Its runs, timed or not, include those on the perfect crystal, and any on an element, but not those behind its hull of competing phases."]}}